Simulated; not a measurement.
{"formula": "Cu3MgFe2O8", "space_group": "R-3m", "property": "surface energy and work function", "of": {"face": "(1 1 -2 0)", "termination": "half a plane of Cu2O4, with CuMgFe2O4 at 1.51 Å beneath it as cut"}, "method": {"name": "r²SCAN on a slab", "program": "dft", "known_error": "In our r²SCAN tests on four faces of Fe and Ni, work functions were 0.25 to 1.0 eV too low, and Fe's mean surface energy matched measurement; other magnets' are untested."}, "notes": ["The slab was started in the crystal's magnetic order, and no other was tried at the face.", "The surface stress is rough: in our test on one face of a metal, it went from 0.8 to 1.9 N/m with the mesh and the thickness.", "The moments are sizes, for each element's outermost atoms, however deep those lie. Each is within a sphere whose radius is about 0.4 of its atom's shortest bond, so a change in that bond at the face changes the value by that alone.", "The cut leaves half of one plane on each side, and a face that ends in a whole plane can have very different values.", "The cut breaks 20.7 Cu–O (1.99 to 2.06 Å) and 8.3 Mg–O (2.05 Å) bonds per nm², for the two new faces together.", "The slab's atoms weren't shaken in DFT, so any distortion that orders the orbitals at the face may have been missed. In our tests with a U on six faces whose ions have a choice of orbitals, shaking lowered two surface energies, by 12 and 23%.", "The slab is bare and stoichiometric. A learned potential (PET-OMat) chose its cut and starting positions, from which r²SCAN relaxed it. A reconstruction may have been missed, and no other thickness was tried.", "The remaining notes are on the crystal's structure and ground state.", "r²SCAN binds monovalent Cu in oxides too weakly against divalent Cu and the metal, by about 0.1 eV for each Cu atom in our test against measurement. So it makes Cu₂O unstable against CuO and Cu, though the real one is stable.", "Without a U, r²SCAN can turn an insulating oxide or halide with moments into a metal.", "r²SCAN can give a metal moments that are too large, or that the real one lacks, and can choose the wrong order."], "caution": "Some of these results are doubtful; see the notes after them.", "values": {"surface_energy_J_per_m2": 1.3, "work_function_eV": 5.42, "tensile_surface_stress_averaged_over_directions_N_per_m": 0.9, "outer_atoms_move_out_from_slab_middle_A": {"Cu": -0.58, "O": {"least": -0.52, "greatest": -0.39}}, "moment_within_spheres_of_topmost_atoms_μB": {"Cu": 0.0, "Fe": {"least": 2.91, "greatest": 3.71}}, "their_moment_within_spheres_in_the_crystal_μB": {"Cu": 0.8, "Fe": 3.49}}, "structure": {"cell": {"a": 5.845, "c": 14.303}, "sites": [["Cu", "9d", 0.5, 0, 0.5], ["Mg", "3a", 0, 0, 0], ["Fe", "6c", 0, 0, 0.379], ["O", "6c", 0, 0, 0.2492], ["O", "18h", 0.1592, 0.8408, 0.0887]], "relaxed_in": "r²SCAN", "starting_structure": "a calculated one, made by putting other elements into a structure from the Materials Project or the Crystallography Open Database and relaxing it with the learned potential PET-OMat", "slab": {"atoms": 56, "thickness_A": 11.7, "surface_cell": {"a": 5.84, "b": 8.26, "gamma": 90.1}}}, "ground_state": {"method": "r²SCAN", "program": "dft", "energy_above_hull_meV_per_atom": 4, "magnetic_order": "ferrimagnetic"}, "notes_on_the_results": {"notes": ["Relaxing forms new Cu–O bonds of 1.81 Å in place of severed ones.", "It moves O atoms by up to 1.6 Å, so the values are of a face that has rearranged, and may no longer end as it was cut.", "In r²SCAN+U (U = 2.5 eV on Fe) the crystal is a metal. Here it's relaxed and cut without the U, which our slabs keep only for closed shells, or for magnets with a clear gap. The slab's d or f electrons may still have settled in other orbitals than the crystal's, which isn't checked directly.", "Another cut of this face gives 1.37 J/m²."]}, "run_times": {"this_property": ["The learned potential PET-OMat, first guess at the structure, which DFT may not use (14 atoms): 7 s on 4 vCPUs (AMD EPYC).", "The learned potential PET-OMat, screening and relaxations of candidate slabs, 4 runs: from 80 s (at most 96 atoms, 1 face) to 6.2 min (at most 96 atoms, 12 faces) on 16 vCPUs (AMD EPYC), summing to 14 min.", "r²SCAN relaxation in a fixed cell, 7 runs (spin-polarised, cell with vacuum): from 3.8 min (42 atoms, 49 k-points, 7 steps) to 27 min (84 atoms, 28 k-points, 8 steps) on 16 vCPUs (Intel Xeon), summing to 88 min.", "r²SCAN single point, 12 runs (spin-polarised): from 72 s (14 atoms, 1,400 k-points) to 18 min (84 atoms, 60 k-points, cell with vacuum) on 16 vCPUs (Intel Xeon), summing to 84 min.", "Together these used 50 vCPU-hours.", "These runs were for 7 cuts of its faces together."]}}